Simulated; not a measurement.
{"formula": "Sr2CaPd3As4", "space_group": "P-4m2", "property": "relaxed structure and formation energy", "method": {"name": "r²SCAN", "program": "dft", "known_error": "On compounds other than oxides and halides in our tests, it missed measured formation enthalpies by 0.06 eV per atom and volumes by 1.6% on average. Its competing phases and elements may have used any of our builds. Put on one zero, their energies agreed within 0.13 meV per atom in nine of ten, but about one magnetic run in fifty ended in another state."}, "notes": ["A learned potential took the relaxation's first steps, and DFT finished it. No distortion of lower symmetry was looked for, except any that an order of spins or orbitals brings, so the crystal may be unstable against one.", "The hull is built from a list of measured and predicted phases of these elements, in the same method. Most of those were relaxed by a learned potential and then loosely by DFT, which in a few left the potential's cell as it was.", "In our tests the cohesive energies of 22 transition metals missed by 0.4 eV per atom on average, and a compound carries its elements' errors in proportion.", "The states at the Fermi level are averaged over about 0.1 eV.", "A label such as Pd1 counts that element's sites, in the structure's order.", "Our list of phases has no other structure of this formula, so none was compared."], "values": {"formation_energy_eV_per_atom": -0.918, "energy_above_hull_meV_per_atom": 100, "cohesive_energy_eV_per_atom": 3.86, "band_gap_eV": 0.0, "states_at_fermi_level_per_eV_per_atom": 0.39, "unenhanced_sommerfeld_coefficient_mJ_per_K2_per_mol_of_atoms": 0.91, "density_g_per_cm3": 6.34, "volume_Å3_per_atom": 21.84, "magnetic_order": "none", "dimensions_of_bonding": 3, "is_polar": false, "nearest_neighbours_Å": {"Pd–As": 2.53, "Ca–As": 2.83, "Sr–As": 3.36}, "neighbours": {"Sr": "8 As (4 at 3.36 and 4 at 3.38 Å)", "Ca": "4 As at 2.83 Å and 4 Pd at 3.16 Å [CaAs₄ tetrahedron, angles 104 to 112°]", "Pd1": "4 As at 2.83 Å and 4 Ca at 3.16 Å [PdAs₄ tetrahedron, angles 104 to 112°]", "Pd2": "5 As (4 at 2.53 and 1 at 2.55 Å) [distorted PdAs₅ square pyramid]", "As1 and As2": "4 Pd at 2.53 Å and 4 Sr at 3.36 Å", "As3": "3 Pd (1 at 2.55 and 2 at 2.83 Å), 2 Ca at 2.83 Å and 4 Sr at 3.38 Å"}, "shortest_distances_of_other_pairs_Å": {"Sr–Pd": 3.42, "Sr–Ca": 3.71, "Pd–Pd": 3.95}, "lowest_mixture_of_other_formulas": [{"formula": "Sr2Pd3As3", "space_group": "Immm", "share_of_atoms": 0.8, "formation_energy_eV_per_atom": -0.951, "structure_is_by_analogy": true}, {"formula": "CaAs", "space_group": "P-62m", "share_of_atoms": 0.2, "formation_energy_eV_per_atom": -1.288, "structure_is_from": "the Materials Project"}], "energy_above_that_mixture_meV_per_atom": 100}, "structure": {"cell": {"a": 4.463, "c": 10.964}, "sites": [["Sr", "2g", 0, 0.5, 0.2705], ["Ca", "1a", 0, 0, 0], ["Pd", "1b", 0.5, 0.5, 0], ["Pd", "2g", 0, 0.5, 0.6083], ["As", "1c", 0.5, 0.5, 0.5], ["As", "1d", 0, 0, 0.5], ["As", "2g", 0, 0.5, 0.8408]], "relaxed_in": "r²SCAN", "before_relaxation": {"source": "a calculated one from the Alexandria database", "space_group": "P-4m2", "cell": {"a": 4.469, "c": 11.137}, "sites": [["Sr", "2g", 0, 0.5, 0.2689], ["Ca", "1a", 0, 0, 0], ["Pd", "1b", 0.5, 0.5, 0], ["Pd", "2g", 0, 0.5, 0.6128], ["As", "1c", 0.5, 0.5, 0.5], ["As", "1d", 0, 0, 0.5], ["As", "2g", 0, 0.5, 0.8419]]}}, "notes_on_the_results": {"notes": ["Through its 8 As, Sr shares faces with 4 Sr and 5 Pd, edges with 4 Sr, 2 Ca and 2 Pd, and corners with 4 Sr, 4 Ca and 8 Pd. Through its 4 As, Ca shares edges with 4 Sr and 4 Pd, and corners with 8 Sr, 4 Ca (Ca–As–Ca 104°) and 4 Pd. Through its 4 As, Pd1 shares edges with 4 Sr and 4 Ca, and corners with 8 Sr and 8 Pd (Pd–As–Pd 104 to 128°). Through its 5 As, Pd2 shares faces with 5 Sr, edges with 4 Pd, and corners with 4 Sr, 2 Ca and 6 Pd (Pd–As–Pd 124 to 128°).", "The formation energy is relative to fcc Sr (ferromagnetic in r²SCAN, unlike the real metal; the moments lower that metal by about 8 meV per Sr atom), fcc Ca, fcc Pd (ferromagnetic in r²SCAN, unlike the real metal; the moments lower that metal by about 10 meV per Pd atom) and black As (not its usual form).", "No lower state came from starting with parallel or opposed spins."]}, "run_times": {"relaxation_and_ground_state": ["The learned potential PET-MAD, first guess at the structure, which DFT may not use (10 atoms): 11 s on 4 vCPUs (Intel Xeon).", "r²SCAN single point, 10 runs: from 14 s (10 atoms, 144 k-points, light settings) to 50 s (20 atoms, 72 k-points, spin-polarised, light settings) on 4 vCPUs (AMD EPYC), summing to 5.0 min.", "r²SCAN single point (20 atoms, 72 k-points, spin-polarised, light settings): 22 s on 16 vCPUs (AMD EPYC).", "r²SCAN relaxation (10 atoms, 196 k-points, 5 steps): 13 s on 16 vCPUs (AMD EPYC).", "r²SCAN single point with band energies (10 atoms, 196 k-points, bands at 121 k-points): 13 s on 16 vCPUs (AMD EPYC).", "Together these used 34 vCPU-minutes."]}}